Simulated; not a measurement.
{"formula": "Sc4In2CN", "space_group": "P-3m1", "property": "Bader charges", "method": {"name": "r²SCAN, with Bader's analysis of the density", "program": "our DFT code", "known_error": "In our tests on over 100 crystals, our DFT code's and VASP's mean charges of an element differed by 0.01 e in the median, and by about 0.3 e at most, in perchlorates, where our DFT code's match a calculation with all the electrons."}, "notes": ["A Bader charge is not an oxidation state: in a salt it's usually smaller, and in an alloy it also counts how the atoms share the space.", "Our own script averages the atoms' charges, and gives any maximum of the density on a bond between two like atoms of a non-metal or metalloid to those atoms.", "Electrons between the atoms, as in an electride, count as an atom's unless the density has a maximum there."], "values": {"mean_charges_e": {"Sc": 1.62, "In": -1.11, "C": -2.22, "N": -2.04}, "mean_basin_volumes_Å3": {"Sc": 11.1, "In": 32.5, "C": 17.5, "N": 15.5}}, "structure": {"cell": {"a": 3.307, "c": 15.052}, "sites": [["Sc", "2d", "1/3", "2/3", 0.0817], ["Sc", "2d", "1/3", "2/3", 0.4207], ["In", "2d", "1/3", "2/3", 0.7469], ["C", "1a", 0, 0, 0], ["N", "1b", 0, 0, 0.5]], "relaxed_in": "r²SCAN", "starting_structure": "a calculated one from the Open Quantum Materials Database"}, "ground_state": {"method": "r²SCAN", "program": "our DFT code", "energy_above_hull_meV_per_atom": 59, "magnetic_order": "none"}, "run_times": {"this_property": ["Our DFT code, r²SCAN single point with Bader charges (8 atoms, 900 k-points): 27 s on 4 vCPUs (AMD EPYC)."]}}